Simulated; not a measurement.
{"property": "core-level binding energies and their shifts (XPS)", "surface": "α-cristobalite SiO₂(101) with 2.4 OSiMe₃ and 2.4 OH per nm²", "species": "MoCl5 (molybdenum pentachloride), adsorbed whole. Its Mo is bonded to 1 O of the surface. It accepts 2 hydrogen bonds.", "structure_from": "r²SCAN+rVV10 in our DFT code relaxed it, after a search with a learned potential. It's the lowest structure found in which the adsorbate stays whole, and its reactions, which may lead lower, weren't searched for. In that functional it lies at -0.81 eV from the clean slab and the free adsorbate.", "series": ["Core levels after adsorption of compounds of Mo on α-cristobalite SiO₂(101) with 2.4 OSiMe₃ and 2.4 OH per nm², changing the ligands", "Core levels after adsorption of the compounds MCl5 on α-cristobalite SiO₂(101) with 2.4 OSiMe₃ and 2.4 OH per nm², changing the central atom M", "Core levels after adsorption of MoCl5 on the metals, nitrides and oxides that meet in selective deposition, changing the surface", "Core levels after adsorption of MoCl5 on α-cristobalite SiO₂(101), changing how the surface is ended"], "slab": "The slab was cut from the bulk crystal, with two sheets of tetrahedra. Its lowest layers are held at the bulk's places, and their cut bonds are capped with H. Its top was annealed with the learned potential PET-MAD-S 1.6, and r²SCAN+rVV10 then chose among several forms. SiMe₃ took the place of H in half of the silanols. Here its cell has 64 O, 36 Si, 48 H, 12 C, Mo and 5 Cl in all, on 1.63 nm², which makes 0.61 of the added species per nm². The groups are crowded, and this is one of several ways to place them.", "definition": "A binding energy is the energy that takes one electron out of that atom's core shell, with the other electrons relaxed and the nuclei held, as in the main line of an X-ray photoelectron spectrum (XPS). It counts from the clean face's vacuum level, with the substrate's own lines held where they are on the clean face, as spectra are aligned in practice. A measured spectrum counts from the sample's Fermi level, and so lies several eV lower, so it's the distances between the lines here, the substrate's included, that compare with one. A shift is this line less the other, so that a positive one is a higher binding energy. Its initial-state part is the change in the depth of the shell's Kohn–Sham level without a hole, and its final-state part is the rest, which is negative where the hole is better screened. Satellites, multiplets and vibrations are left out.", "method": "Plane-wave PAW DFT in VASP 6.6.1, in r²SCAN, HSE06 and PBEsol, all on that one structure, with a cutoff of 450 eV, real-space projectors, Gaussian smearing of 0.05 eV, the Γ point, and the Coulomb kernel cut off across the vacuum. The PAW files are O, Si_GW, H, C, Mo_sv and Cl_GW. Each energy is the difference of two self-consistent total energies, with and without the hole (ΔSCF). The hole is spherical and has no spin, and the rest of the core is frozen. The runs are spin-polarised, with the total moment held at 1 μB. The electron leaves the slab. Our own classical correction turns the thin slab, with a hole in every cell, into a thick solid with one hole. It treats the hole as a charge in a layered dielectric (after Komsa and Pasquarello, Phys. Rev. Lett. 110, 095505, 2013), whose permittivity is the slab's own answer to a field in r²SCAN. With a hole the bands' fillings are held, with few or no empty bands, so VASP's warnings of too few bands and of their order are expected. The energy is minimised until a step gains under 3 meV, or for at most 21 steps (twice, if those still gain over 30), in PBEsol from the ground state's orbitals, and then in each other functional from the last one's. That aims at the state which grows out of the ground state, though where the hole pulls an empty level down, electrons can drift into it. Charges are Bader's, from critic2, and count the hole's own. They're only a rough guide to a shift, since a hole makes its atom's basin swell, and the border between two atoms of one element moves easily. So a species' gain of Bader electrons overstates what the hole draws from the slab, most of all where its atom is bonded to the surface. A bond here is a distance within about 0.4 Å of the sum of two covalent radii.", "scale": "", "known_errors": "Our lab check was on OH, water and small molecules on oxides, half of them on TiO₂. r²SCAN missed 14 measured shifts between two lines of one element in one sample by 0.30 eV on average, or 11% of their mean size (HSE06 by 0.31 eV and PBEsol by 0.29 eV), and by 1.1 at most, and had the right sign in 14 of the 14 of 0.2 eV or more. It missed 4 distances between lines of unlike elements by 0.34 eV on average, or 0.16% (HSE06 by 0.26 eV and PBEsol by 0.53 eV), and by 0.5 at most. That met our own marks. It had no case like this one, with such a species on this sort of substrate, so these values' errors may be larger. A transition metal's own line in a compound is less sure: r²SCAN missed 6 measured shifts of Ti, Cr, Fe and Co between gases by 0.45 eV on average, or 18% (HSE06 by 0.30 eV). The scale of Mo is set in a metallic crystal, and carries over to other materials less well. On such scales r²SCAN's binding energies of gases were off from measurements by -0.1 to +0.1 eV for Sn, -1.2 to -0.3 eV for Ti, -1.1 to -0.3 eV for Cr, +0.3 to +0.4 eV for Fe and +0.2 to +0.9 eV for Co (at most 0.3%), and no other element was tested. A distance between such a line and another element's has that error too, and shifts between like compounds should be surer. On the molecules by which we chose the PAW files, r²SCAN's shifts differed on average from those of all-electron PySCF, whose whole core relaxes, by 0.17 eV for Mo (3%; 4 molecules; 0.04 eV in the final-state part alone), 0.09 eV for Cl (3%; 7 molecules; 0.03 eV in the final-state part alone), 0.03 eV for O (2%; 8 molecules; 0.05 eV in the final-state part alone) and 0.18 eV for Si (7%; 6 molecules; 0.11 eV in the final-state part alone). In tests on a few insulators and semiconductors, a line moved by 0.03 eV on average and 0.16 at most with the holes twice as far apart, at the same coverage (21 holes, in PBEsol); by 0.03 eV on average and 0.10 at most with a thicker slab (9 holes, in PBEsol); by 0.01 eV on average and 0.08 at most with a finer k-mesh (15 holes, in PBEsol); by 0.03 eV on average and 0.13 at most with a cutoff of 600 eV and exact projectors (9 holes, in r²SCAN). Between our thin slabs of one compound, the distance of the substrate's own lines from each other varies by up to about 0.4 eV (0.7 in SrTiO₃). No shift of a surface species from a free molecule was checked against measurements, and such a one also has the error of the face's vacuum level. The lines are for this coverage, and include the field of the species in the other cells. In three PBEsol tests outside metals, a quarter of the coverage moved a line by 0.14 to 0.37 eV, or 14 to 27% of the species' change to the vacuum level. A line also depends on its structure: bonds 0.02 Å shorter moved one molecule's Hf 4f by 0.22 eV.", "substrate": {"about": "Its own lines are of a hole on one atom near the clean slab's middle, which is only 7 Å under its outermost atoms, moved by their initial-state shifts to the mean of that element's atoms there.", "binding_energy_eV": {"Si 2p3/2": {"r²SCAN": 107.84, "HSE06": 107.87, "PBEsol": 107.58}, "O 1s": {"r²SCAN": 537.27, "HSE06": 537.23, "PBEsol": 537.22}}, "electronic_permittivity_in_the_slab's_middle_in_r²SCAN": 2.2, "change_of_the_vacuum_level_from_the_clean_face's_in_r²SCAN_eV": 0.35}, "lines": [{"line": "Mo 3d5/2", "atom": "Mo1", "which_is": "Mo in MoCl5, bonded to 5 Cl, and to O of the surface", "atoms_like_it_with_itself": 1, "bond_lengths_ang": {"Cl": [2.24, 2.25, 2.27, 2.33, 2.35], "surface O": [2.3]}, "height_over_the_clean_face's_outermost_heavy_atom_ang": -1.3, "doubt": "Its energy was slow to settle, probably as electrons drifted into a level that the hole pulls down. So every functional's value may include some or all of that transfer, and a measured line may be split, or lie higher. The atom has a moment, so its measured line is split by the hole's spin, and this is only about the mean of those parts. The functionals differ by over 1 eV, which is far more than usual.", "binding_energy_eV": {"r²SCAN": 237.3, "HSE06": 238.05, "PBEsol": 236.74}, "shifts": [{"from": "free Mo(CO)6's Mo bonded to 6 C", "eV": {"r²SCAN": 2.45, "HSE06": 3.2, "PBEsol": 1.95}, "initial-state_part_in_r²SCAN_eV": 3.6, "final-state_part_in_r²SCAN_eV": -1.15}], "in_r²SCAN": {"bader_charge_without_and_with_the_hole_e": [2.1, 1.73], "species'_gain_of_bader_electrons_with_the_hole": 0.56, "moment_without_and_with_the_hole_muB": [0.85, 0.86], "correction_for_the_hole's_images_already_included_eV": 2.13}}, {"line": "Cl 2p3/2", "atom": "Cl2", "which_is": "Cl in MoCl5, bonded to Mo", "atoms_like_it_with_itself": 2, "bond_lengths_ang": {"Mo": [2.35]}, "hydrogen_bonds": ["accepted from O, 2.49 Å from the H"], "height_over_the_clean_face's_outermost_heavy_atom_ang": -1.4, "binding_energy_eV": {"r²SCAN": 203.72, "HSE06": 203.77, "PBEsol": 203.69}, "shifts": [{"from": "free HCl's Cl bonded to H", "eV": {"r²SCAN": -3.67, "HSE06": -3.62, "PBEsol": -3.7}, "initial-state_part_in_r²SCAN_eV": -0.76, "final-state_part_in_r²SCAN_eV": -2.91}], "in_r²SCAN": {"bader_charge_without_and_with_the_hole_e": [-0.51, 0.06], "species'_gain_of_bader_electrons_with_the_hole": 0.17, "correction_for_the_hole's_images_already_included_eV": 2.14}}, {"line": "Cl 2p3/2", "atom": "Cl3", "which_is": "Cl in MoCl5, bonded to Mo", "atoms_like_it_with_itself": 3, "bond_lengths_ang": {"Mo": [2.27]}, "height_over_the_clean_face's_outermost_heavy_atom_ang": -0.8, "doubt": "Its energy was slow to settle, probably as electrons drifted into a level that the hole pulls down. So every functional's value may include some or all of that transfer, and a measured line may be split, or lie higher. ", "binding_energy_eV": {"r²SCAN": 204.28, "HSE06": 204.36, "PBEsol": 204.24}, "shifts": [{"from": "free HCl's Cl bonded to H", "eV": {"r²SCAN": -3.11, "HSE06": -3.03, "PBEsol": -3.15}, "initial-state_part_in_r²SCAN_eV": -0.04, "final-state_part_in_r²SCAN_eV": -3.07}], "in_r²SCAN": {"bader_charge_without_and_with_the_hole_e": [-0.41, 0.1], "species'_gain_of_bader_electrons_with_the_hole": 0.2, "range_of_the_like_atoms'_initial-state_shifts_from_this_one_eV": [-0.05, 0.1], "correction_for_the_hole's_images_already_included_eV": 2.15}}, {"line": "O 1s", "atom": "O4", "which_is": "surface O bonded to H and Si, and to Mo of the species", "atoms_like_it_with_itself": 1, "bond_lengths_ang": {"H": [0.97], "Si": [1.68], "species Mo": [2.3]}, "height_over_the_clean_face's_outermost_heavy_atom_ang": -3.4, "binding_energy_eV": {"r²SCAN": 538.65, "HSE06": 538.67, "PBEsol": 538.51}, "shifts": [{"from": "the substrate's own line", "eV": {"r²SCAN": 1.39, "HSE06": 1.45, "PBEsol": 1.29}, "initial-state_part_in_r²SCAN_eV": 1.55, "final-state_part_in_r²SCAN_eV": -0.16}], "in_r²SCAN": {"bader_charge_without_and_with_the_hole_e": [-1.46, -0.92], "correction_for_the_hole's_images_already_included_eV": 2.08}}], "agreement_of_the_functionals": {"shifts_whose_sign_they_agree_on": 4, "shifts_whose_sign_they_disagree_on": 0, "their_mean_span": "0.40 eV, or 15% of the shifts' mean size"}, "clean_face's_top_atoms'_binding_energies_in_r²SCAN_eV": ["O bonded to H and Si, 3.3 Å deep: 537.76", "O bonded to 2 Si, 2.7 Å deep: 536.72"], "structure": {"about": "In Å, with z along the outward normal. The atoms with lines are numbered, and the rest of the species and the slab's nearest atoms follow.", "cell_ang": [[12.857, 0.0, 0.0], [-2.052, 12.692, 0.0], [0.0, 0.0, 23.0]], "atoms": ["Mo1 0.00 0.00 0.00", "Cl2 -1.97 1.28 -0.12", "Cl3 1.18 1.87 0.53", "O4 0.55 0.80 -2.08", "Cl -0.98 -1.58 -1.26", "Cl 1.97 -1.25 0.02", "Cl -0.56 -0.75 2.04", "H 0.53 1.77 -2.06", "Si 0.64 0.12 -3.62", "H -2.64 3.32 -1.38", "H 3.63 -1.86 -1.77", "O 1.41 1.19 -4.53", "H -2.37 -2.87 0.55", "O 1.48 -1.24 -3.49", "O -0.83 -0.21 -4.17", "H -0.86 3.68 0.82", "H 2.29 4.35 1.31", "H 4.80 -1.42 0.44", "H 3.87 1.08 1.35", "H 3.74 2.77 1.84", "H -4.29 -0.27 1.14", "O -3.23 -0.46 -3.06", "O 0.54 -3.68 -3.08", "O -2.06 -3.67 -3.51", "H 0.15 -3.82 1.11", "O -2.17 1.92 -3.57", "H -3.47 -3.66 -0.59", "C -2.86 -3.81 0.30", "O 4.28 -2.51 -2.05", "O 0.97 3.65 -3.85", "C 4.43 2.01 1.45"]}, "run_times": ["the ground state of a slab in VASP, in PBEsol and then r²SCAN and then HSE06, with its answer to a field (166 atoms): 3,876 s on 16 vCPUs (Intel Xeon).", "a core hole of a slab in VASP, in PBEsol and then r²SCAN and then HSE06, 4 runs (166 atoms): 2,329 to 4,548 s each on 16 vCPUs (AMD EPYC, Intel Xeon)."]}